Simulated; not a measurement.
{"formula": "La5Fe2B6", "space_group": "R-3m", "property": "orbital make-up of the electronic states", "method": {"name": "r²SCAN, with Löwdin's projections of the states", "program": "our DFT code", "known_error": "In our tests on 61 crystals, our DFT code and VASP agreed within 0.05 eV on a centre and 1 point on a share nine times in ten, but another choice of orbitals often changes a share by 10 to 60% of itself, and typically moves a centre by 0.1 eV, or by 0.3 for an early metal's d and 0.7 for a metal's p."}, "notes": ["Our DFT code projects the states on free atoms' orbitals, made orthogonal by Löwdin's method, and our own script averages over energy, so counts and shares are approximate.", "A shell's centre is the mean energy of the middle 80% of its filled states, over all its element's atoms, and its marks are the means around their 10% and 90% points. Its count includes its share of the bonds, so a formally empty shell has one too.", "Energies are from the Fermi level, and states are counted down to −12 eV, or −17 for La 5d and B 2p. A shell may have gaps between its marks, so its centre is a mean and needn't be a level. Weight in a distant band can pull a mark far out, and the centre too.", "Densities of states are of both spins, and are converged to about 5%, except beside narrow peaks and in dips. Those at the Fermi level are averaged over about 0.1 eV, so beside a steep edge they take in its tail.", "The rest of the states lies in shells that aren't named, such as most elements' outer s, or in no orbital, as between the atoms. Most metals' empty p shells aren't projected on, so their neighbours' counts and shares take in part of that weight.", "The d shell of La is wide enough to take in part of the neighbours' states, so its weight in the filled states and at the Fermi level can be too high.", "The f shell of La is empty in the free atom, so its count is mixed in from other states, and its weight in the filled states and at the Fermi level depends much on the projection.", "The remaining notes are on the crystal's structure and ground state.", "r²SCAN puts the magnetic metals Cr, Fe and Co too low in energy beside many of their compounds, so one that has been made can seem unstable, most of all where that element is among its competing phases.", "r²SCAN can give a metal moments that are too large, or that the real one lacks, and can choose the wrong order."], "structure": {"cell": {"a": 5.454, "c": 26.395}, "sites": [["La", "3a", 0, 0, 0], ["La", "6c", 0, 0, 0.248], ["La", "6c", 0, 0, 0.4199], ["Fe", "6c", 0, 0, 0.1221], ["B", "18g", 0.3334, 0, 0.5]], "relaxed_in": "r²SCAN", "starting_structure": "a calculated one, made by putting other elements into a structure from the Materials Project or the Crystallography Open Database and relaxing it with the learned potential PET-OMat"}, "values": {"filled_shells": {"La 5d": {"electrons_per_atom": 2.3, "centre_eV": -1.78, "lower_mark_eV": -6.6, "upper_mark_eV": -0.4}, "La 4f": {"electrons_per_atom": 0.2, "centre_eV": -1.4, "lower_mark_eV": -5.1, "upper_mark_eV": -0.2}, "Fe 3d": {"electrons_per_atom": 6.7, "centre_eV": -2.32, "lower_mark_eV": -4.7, "upper_mark_eV": -0.5}, "B 2p": {"electrons_per_atom": 2.4, "centre_eV": -4.33, "lower_mark_eV": -9.0, "upper_mark_eV": -1.4}}, "states_at_the_fermi_level_per_eV_per_atom": 0.44, "mean_states_per_eV_per_atom_in_ranges_from_the_fermi_level": {"−1.5 to 0 eV": 0.68, "−0.3 to 0 eV": 0.53, "0 to 0.3 eV": 0.41, "0 to 1.5 eV": 0.63}, "shares_at_the_fermi_level_percent": {"La 5d": 47, "Fe 3d": 22, "B 2p": 8, "La 4f": 7, "the rest": 16}, "states_at_the_fermi_level_per_eV_per_atom_of_its_element": {"La 5d": 0.54, "La 4f": 0.081, "Fe 3d": 0.64, "B 2p": 0.076}}, "ground_state": {"method": "r²SCAN", "program": "our DFT code", "energy_above_hull_meV_per_atom": 21, "magnetic_order": "antiferromagnetic"}, "notes_on_the_results": {"notes": ["Within 1.5 eV of the Fermi level the density of states, per eV and atom and averaged over about 0.1 eV, is highest (1.06) at the upper end of that range. Within 1.5 eV of the Fermi level it is lowest (0.33) at +0.35 eV."]}, "run_times": {"this_property": ["Our DFT code, r²SCAN single point with density of states (26 atoms, 8×8×8 k-mesh, 14×14×14 k-mesh for the density of states, spin-polarised): 7.0 min on 16 vCPUs (AMD EPYC)."]}}